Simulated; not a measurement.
{"formula": "Ba5Ga4Se10", "space_group": "Fmm2", "property": "dielectric response", "method": {"name": "r²SCAN perturbation theory for the field, and r²SCAN+rVV10 finite displacements for the vibrations, at 0 K", "program": "dft", "known_error": "In our tests against measurements, in r²SCAN, electronic permittivities of main-group and closed-shell compounds were typically 4% too high (65 crystals), and static ones under 20 were 4% off (85, mostly measured at room temperature)."}, "notes": ["The indices and the reflectance, at normal incidence, hold well below the gap and above the vibrations, and the polarisability is by Clausius and Mossotti's relation. A single permittivity is a mean over directions, and the single index and the reflectance follow from the mean electronic permittivity. The principal indices are listed lowest first, and the birefringence is their spread.", "Tensors have x along a and y in the plane of a and b, and a Born tensor is that of the atom at its site's listed position, with a row for each direction of the field. An element's sites are numbered in the structure's order.", "The listed frequencies are harmonic, at Γ and transverse, with each degenerate set given once. Stability away from Γ wasn't calculated.", "The static permittivity is for a cell that keeps its shape, so it leaves out any part from a piezoelectric strain.", "The remaining notes are on the crystal's structure and ground state.", "The gap in r²SCAN+rVV10 is typically 20 to 30% too narrow, by our tests."], "values": {"static_permittivity": 15.4, "electronic_permittivity": 6.19, "ionic_permittivity": 9.23, "refractive_index": 2.49, "principal_refractive_indices": [2.461, 2.466, 2.539], "birefringence": 0.079, "reflectance_below_the_gap": 0.182, "electronic_polarisability_Å3_per_formula_unit": 81.4, "static_permittivity_tensor": [[16.8, 0, 0], [0, 16.1, 0], [0, 0, 13.4]], "electronic_permittivity_tensor": [[6.08, 0, 0], [0, 6.45, 0], [0, 0, 6.05]], "born_charges_e": [{"site": "Ba1", "mean": 2.99, "tensor": [[2.84, 0, 0], [0, 2.48, 0], [0, 0, 3.64]]}, {"site": "Ba2", "mean": 2.91, "tensor": [[2.99, -0.34, 0], [-0.02, 2.98, 0], [0, 0, 2.77]]}, {"site": "Ba3", "mean": 2.57, "tensor": [[2.88, 0, -0.37], [0, 2.44, 0], [0.02, 0, 2.39]]}, {"site": "Ga1", "mean": 2.54, "tensor": [[1.93, 0, 0], [0, 3.47, 0.03], [0, -0.26, 2.22]]}, {"site": "Ga2", "mean": 2.12, "tensor": [[1.83, 0, -0.31], [0, 2.4, 0], [-0.03, 0, 2.13]]}, {"site": "Se1", "mean": -2.32, "tensor": [[-1.92, 0, 0], [0, -2.49, -0.69], [0, -0.43, -2.54]]}, {"site": "Se2", "mean": -2.16, "tensor": [[-1.86, 0, 0], [0, -2.31, 0.32], [0, 0.33, -2.31]]}, {"site": "Se3", "mean": -2.37, "tensor": [[-2.67, 0, 0.67], [0, -1.95, 0], [0.5, 0, -2.49]]}, {"site": "Se4", "mean": -2.39, "tensor": [[-2.3, 0.27, -0.14], [0.31, -2.89, -0.49], [-0.04, -0.37, -1.99]]}], "infrared_active_frequencies_cm-1": [47, 48, 50, 56, 57, 61, 63, 68, 69, 70, 80, 82, 87, 88, 89, 95, 98, 98, 103, 105, 107, 108, 115, 116, 117, 125, 127, 132, 136, 142, 144, 154, 158, 158, 193, 209, 213, 233, 255, 258, 261, 267, 267, 315], "permittivity_that_each_adds": [1.78, 0.41, 0.07, 0.1, 0.18, 0.01, 0.56, 0.63, 0.06, 0.0, 0.05, 0.15, 0.12, 0.17, 0.11, 0.16, 0.13, 0.05, 0.36, 0.56, 0.46, 0.48, 0.54, 0.36, 0.0, 0.07, 0.01, 0.13, 0.09, 0.0, 0.0, 0.0, 0.44, 0.03, 0.18, 0.06, 0.0, 0.27, 0.03, 0.22, 0.01, 0.01, 0.15, 0.01], "other_optical_frequencies_cm-1": [42, 55, 70, 78, 89, 93, 105, 118, 168, 226], "highest_polar_longitudinal_frequency_cm-1": 317}, "structure": {"cell": {"a": 12.485, "b": 14.039, "c": 12.271}, "sites": [["Ba", "4a", 0, 0, 0], ["Ba", "8b", 0.25, 0.25, 0.099], ["Ba", "8d", 0.1443, 0, 0.3519], ["Ga", "8c", 0, 0.2509, 0.3438], ["Ga", "8d", 0.098, 0, 0.716], ["Se", "8c", 0, 0.1472, 0.1922], ["Se", "8c", 0, 0.1534, 0.4996], ["Se", "8d", 0.2465, 0, 0.5972], ["Se", "16e", 0.1524, 0.1416, 0.8372]], "relaxed_in": "r²SCAN+rVV10", "starting_structure": "a calculated one from the Materials Project"}, "ground_state": {"method": "r²SCAN+rVV10", "program": "dft", "energy_above_hull_meV_per_atom": 2, "magnetic_order": "none"}, "notes_on_the_results": {"notes": ["Of the 9.23 that the ions add to the mean permittivity, 1.78 comes from the vibration at 47 cm⁻¹ (kinetic energy 72% Ba and 25% Se). The polar vibrations' mean frequency, weighted by what each adds and taken over inverse squares, is 71 cm⁻¹.", "The lowest optical vibration's kinetic energy is 54% Ba and 36% Se, and the highest one's 81% Ga and 19% Se."]}, "run_times": {"this_property": ["r²SCAN+rVV10 finite-difference Γ-point phonons with their ground state (19 atoms, 3×3×3 k-mesh): 2.4 min on 16 vCPUs (AMD EPYC).", "r²SCAN DFPT permittivity and Born charges with their ground state (19 atoms, 3×3×3 k-mesh, further k-points of its own for the field's response): 37 s on 16 vCPUs (AMD EPYC).", "Together these used 48 vCPU-minutes."]}}